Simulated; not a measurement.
{"reaction": "V(iPr)4 → V(iPr)3 + iPr", "what": "Loss of iPr from tetraisopropylvanadium as a radical, in the gas", "ligands": {"iPr": "isopropyl"}, "about": "Each species is calculated as one uncharged molecule in vacuum, in its lowest form found, whatever its form in a real solid, liquid or vapour. Molecules are chosen to fill series, and some have never been made.", "series": ["Loss of iPr from M(iPr)4 as a radical, in the gas", "Loss of X from VX4 as a radical, in the gas"], "method": {"program": "The DFT code, in Gaussian basis sets, with all electrons and scalar relativity (X2C).", "structures": "Shapes, conformers and spins were searched with the learned potential OrbMol-v2. The lowest few of each spin were then relaxed in PBE0-D3(BJ), which also gave the harmonic vibrations. That used x2c-TZVPPall on C and H, and the energies' basis on other atoms.", "energies": "Single points on those structures, each with a search for lower electronic states, in x2c-TZVPPall (quadruple zeta from K on) with added diffuse functions, and with no counterpoise correction. Open shells are unrestricted, and so is a singlet where that lowers it. Each species has the spin that is lowest in ωB97M-V, which is the main method. ωB97M(2) is a double hybrid. Its second-order term can fail badly for a partly filled d shell, above all in the first row.", "thermal_terms": "An ideal gas at 1 bar, of rigid rotors with PBE0-D3(BJ)'s unscaled harmonic vibrations. The entropy of modes under about 100 cm⁻¹ is damped by Grimme's formula. Only one conformer counts, so entropies and free energies of floppy molecules are rough. All the methods share these terms, and the spin–orbit shift.", "charges_and_bond_orders": "Intrinsic charges and spin populations come from the DFT code's own form of intrinsic atomic orbitals, and bond orders are Wiberg–Mayer indices in similar orbitals.", "spin_orbit_coupling": "Only degenerate radicals' first-order lowering is counted, from their PBE0 orbitals, or for a free atom from the DFT code's built-in PBE atom."}, "check_against_measurements": "On 30 measured transition metals' bond enthalpies (nearly all to F, Cl or methyl, and none of them to Zr or Hf), ωB97M-V is off by a mean of 18 kJ/mol (4.8%), and passes the marks that were set beforehand. Its changes between like molecules are 23% off, and 47 of the 49 clear ones have the right sign. The other methods' mean errors are PBE0-D3(BJ) 3.7%, r²SCAN-D4 6.2%, ωB97M(2) 5.3%, CCSD(T) 3.8% on 25. CCSD(T)'s leaves out 1 case with a free Cu atom or opposed spins, withheld by a rule made after this check showed that such values can be far off.", "check_of_the_search": "Of 139 random reactions that were searched again, with 2.5 times the effort and other random starts, 0 of 263 species and 2 of 32 saddles came out over 4 kJ/mol lower. The largest fall in a barrier was 41 kJ/mol (13%). The reaction enthalpies moved by a mean of 0.1 kJ/mol (0.04%). That leaves out 1 whose repeat hadn't ended.", "products_less_reactants": {"enthalpy_at_298_K_kJ_per_mol": {"ωB97M-V": 184.3, "PBE0-D3(BJ)": 180.8, "r²SCAN-D4": 182.9, "ωB97M(2)": 206.2}, "agreement": "The 4 values agree on its sign. They span 25 kJ/mol, or 14% of ωB97M-V's.", "its_parts_kJ_per_mol": {"ωB97M-V electronic energy": 194.9, "spin–orbit shift": 0.0, "PBE0-D3(BJ) zero-point energy": -11.7, "heating to 298 K": 1.1}, "PBE0-D3(BJ)_entropy_at_298_K_J_per_mol_K": 203, "ωB97M-V_Gibbs_energy_at_1_bar_kJ_per_mol": {"298 K": 124, "500 K": 82, "700 K": 42}, "D3(BJ)_dispersion's_part_of_PBE0's_value_kJ_per_mol": 25.4}, "the_broken_bond_in_PBE0-D3(BJ)": {"ligand": "iPr", "distances_Å": {"V–C": 2.02}, "bond_order": 0.82, "relaxed_force_constant_N_per_m": 154, "ligand's_intrinsic_charge_e": -0.31, "ligand's_Bader_charge_e": -0.42, "electronic_energy_to_part_the_unrelaxed_fragments_kJ_per_mol": 254, "their_relaxation_afterwards_kJ_per_mol": {"the rest": -30, "the ligand": -31}}, "ceilings_on_the_rate": {"method": "A rough ceiling, as no path was searched: the equilibrium constant, times the rate at which the two products would rejoin if every collision of hard spheres 5 Å across did so, and at most kT/h. A barrier to rejoining, a change of spin or the need to line up makes the real rate lower, perhaps by powers of ten. It's the forward rate alone, in the high-pressure limit, so a small molecule at a reactor's pressure can be far slower, and a surface far faster. The rates aren't checked against measurements, and an error of 10 kJ/mol changes one 8-fold at 300 °C. The methods share their entropies, whose error can be tenfold too, and isn't in the spread.", "200 °C": {"log10_of_the_rate_per_s": {"ωB97M-V": 0.1, "PBE0-D3(BJ)": 0.5, "r²SCAN-D4": 0.3, "ωB97M(2)": -2.3}, "spread_across_methods_in_powers_of_ten": 2.8, "in_ωB97M-V": {"set_by": "the products' parting", "ΔH_kJ_per_mol": 182, "log10_of_the_prefactor_of_exp(−ΔH/RT)_per_s": 20.3}}, "300 °C": {"log10_of_the_rate_per_s": {"ωB97M-V": 3.6, "PBE0-D3(BJ)": 3.9, "r²SCAN-D4": 3.8, "ωB97M(2)": 1.6}, "spread_across_methods_in_powers_of_ten": 2.3, "in_ωB97M-V": {"set_by": "the products' parting", "ΔH_kJ_per_mol": 181, "log10_of_the_prefactor_of_exp(−ΔH/RT)_per_s": 20.2}}, "400 °C": {"log10_of_the_rate_per_s": {"ωB97M-V": 6.1, "PBE0-D3(BJ)": 6.3, "r²SCAN-D4": 6.2, "ωB97M(2)": 4.4}, "spread_across_methods_in_powers_of_ten": 2.0, "in_ωB97M-V": {"set_by": "the products' parting", "ΔH_kJ_per_mol": 180, "log10_of_the_prefactor_of_exp(−ΔH/RT)_per_s": 20.0}}}, "species": [{"species": "V(iPr)4", "name": "tetraisopropylvanadium", "formula": "C12H28V", "spin": "doublet", "⟨S²⟩_in_ωB97M-V": 0.772, "starts_relaxed": {"by the learned potential": 36, "by DFT, until clearly higher": 2}, "in_PBE0-D3(BJ)": {"bonds_to_the_centre": [{"ligand": "iPr", "count": 4, "distances_Å": {"V–C": 2.019}, "bond_order": 0.82, "relaxed_force_constant_N_per_m": 154, "ligand's_intrinsic_charge_e": -0.31}], "angles_degrees": {"C–V–C": [107, 110, 111]}, "centre's_charge_e": {"intrinsic": 1.23, "Bader": 1.66}, "centre's_intrinsic_spin_population": 1.21, "dipole_moment_D": 0.0, "highest_filled_level_eV": -5.95, "orbital_gap_eV": 4.38, "zero_point_energy_kJ_per_mol": 962.5, "entropy_at_298_K_J_per_mol_K": 625, "strongest_harmonic_infrared_bands_[cm⁻¹,km/mol]": [[497, 158], [2907, 131], [3007, 535], [3073, 173], [3106, 185]], "atoms_Å": "V 0.000 0.000 0.000; C 2.544 1.554 0.347; C 1.834 0.290 0.793; C 1.974 0.039 2.283; H 2.114 2.436 0.829; H 2.484 1.709 -0.733; H 3.609 1.537 0.611; H 2.250 -0.576 0.238; H 1.488 -0.886 2.601; H 3.027 -0.027 2.586; H 1.532 0.857 2.859; C 0.261 -2.999 -0.202; C -0.624 -1.891 0.338; C -2.098 -2.147 0.082; H -0.001 -3.974 0.229; H 1.320 -2.829 0.005; H 0.150 -3.094 -1.285; H -0.456 -1.790 1.430; H -2.309 -2.185 -0.990; H -2.421 -3.108 0.502; H -2.738 -1.375 0.515; C -1.284 0.155 -2.726; C 0.042 0.277 -2.000; C 1.172 -0.425 -2.731; H -1.229 0.559 -3.744; H -1.583 -0.892 -2.818; H -2.093 0.683 -2.214; H 0.296 1.351 -1.883; H 2.137 -0.294 -2.236; H 0.984 -1.500 -2.804; H 1.283 -0.053 -3.758; C -1.615 1.026 2.312; C -1.253 1.324 0.869; C -0.954 2.792 0.635; H -2.470 1.627 2.648; H -1.878 -0.023 2.471; H -0.783 1.261 2.981; H -2.092 1.014 0.212; H -1.801 3.429 0.919; H -0.721 3.013 -0.410; H -0.101 3.117 1.236"}}, {"species": "V(iPr)3", "name": "triisopropylvanadium", "formula": "C9H21V", "spin": "triplet", "⟨S²⟩_in_ωB97M-V": 2.044, "spins_tried": ["singlet", "triplet"], "electronic_energies_of_other_low_spins_over_this_one_kJ_per_mol": {"broken-symmetry singlet (a mixture of spins, with ⟨S²⟩ = 1.00 in ωB97M-V)": {"ωB97M-V": 43.7, "PBE0-D3(BJ)": 43.5, "r²SCAN-D4": 44.5, "ωB97M(2)": 39.7}}, "starts_relaxed": {"by the learned potential": 46, "by DFT, until clearly higher": 4}, "in_PBE0-D3(BJ)": {"bonds_to_the_centre": [{"ligand": "iPr", "count": 1, "distances_Å": {"V–C": 2.076}, "bond_order": 0.78, "relaxed_force_constant_N_per_m": 169, "ligand's_intrinsic_charge_e": -0.4}, {"ligand": "iPr", "count": 2, "distances_Å": {"V–C": 2.038}, "bond_order": 0.76, "relaxed_force_constant_N_per_m": 194, "ligand's_intrinsic_charge_e": -0.33}], "angles_degrees": {"C–V–C": [116, 119, 125]}, "centre's_charge_e": {"intrinsic": 1.06, "Bader": 1.43}, "centre's_intrinsic_spin_population": 2.24, "dipole_moment_D": 1.06, "highest_filled_level_eV": -5.4, "orbital_gap_eV": 4.7, "zero_point_energy_kJ_per_mol": 719.7, "entropy_at_298_K_J_per_mol_K": 542, "strongest_harmonic_infrared_bands_[cm⁻¹,km/mol]": [[573, 61], [2984, 116], [2993, 224], [3052, 144], [3085, 63]], "atoms_Å": "V 0.000 0.000 0.000; C 0.906 -2.735 -0.218; C 1.110 -1.442 -1.000; C 0.761 -1.619 -2.469; H 1.490 -3.565 -0.639; H -0.141 -3.057 -0.234; H 1.196 -2.642 0.833; H 2.167 -1.151 -0.920; H 1.362 -2.404 -2.949; H -0.287 -1.909 -2.600; H 0.917 -0.702 -3.044; C 1.606 1.450 0.996; C 0.701 1.909 -0.132; C 1.414 2.178 -1.441; H 1.566 0.330 1.184; H 1.349 1.881 1.963; H 2.672 1.605 0.808; H 0.071 2.745 0.170; H 0.708 2.484 -2.217; H 1.936 1.290 -1.814; H 2.170 2.969 -1.354; C -2.192 0.656 1.752; C -1.659 -0.562 1.026; C -2.237 -0.753 -0.360; H -1.959 1.586 1.217; H -3.285 0.638 1.865; H -1.758 0.742 2.750; H -1.697 -1.467 1.629; H -3.206 -0.271 -0.518; H -2.308 -1.798 -0.661; H -1.608 -0.272 -1.174"}}, {"species": "iPr", "name": "isopropyl radical", "formula": "C3H7", "smiles": "C[CH]C", "spin": "doublet", "⟨S²⟩_in_ωB97M-V": 0.754}], "run_times": ["search over shapes, conformers and spins, with the learned potential OrbMol-v2, 3 runs (10 to 41 atoms): 12 to 539 s each on 4 vCPUs (AMD EPYC, Intel Xeon).", "PBE0-D3(BJ) relaxations and vibrations, in the DFT code, 2 runs (31 to 41 atoms): 1,263 to 1,314 s each on 16 vCPUs (AMD EPYC).", "single points in four functionals, with PBE0's charges and bond orders, in the DFT code, 3 runs (31 to 41 atoms): 494 to 767 s each on 16 vCPUs (AMD EPYC, Intel Xeon).", "PBE0-D3(BJ) relaxations and vibrations, in the DFT code (10 atoms): 15 s on 4 vCPUs (AMD EPYC).", "single points in four functionals, with PBE0's charges and bond orders, in the DFT code (10 atoms): 28 s on 4 vCPUs (AMD EPYC).", "PBE0-D3(BJ) single points of the two unrelaxed fragments, in the DFT code (31 atoms): 24 s on 16 vCPUs (AMD EPYC)."]}